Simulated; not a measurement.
{"formula": "Pd8Au2Te", "space_group": "Immm", "property": "Mössbauer parameters", "of": {"nucleus": "197Au"}, "method": {"name": "r²SCAN", "program": "dft", "known_error": "Those of linear gold(I) were 11 to 38% too small, and those of square-planar gold(III) up to 1.9 mm/s off, most of all where the measured one is near zero."}, "notes": ["Spin–orbit coupling is left out, which can move the gradients at and beside Au and Te. In our tests it moved some heavy elements' by next to nothing, and Bi's in Bi₂Se₃ by over half."], "values": {"sites": {"Au": {"isomer_shift_mm_per_s": null, "quadrupole_splitting_mm_per_s": 0.18, "Vzz_1e21_V_per_m2": 1.6, "asymmetry": 0.68, "Vzz_axis": "along c"}}}, "structure": {"cell": {"a": 4.665, "b": 5.707, "c": 13.844}, "sites": [["Pd", "4g", 0, 0.2515, 0], ["Pd", "4i", 0, 0, 0.178], ["Pd", "8l", 0, 0.2458, 0.3483], ["Au", "4j", 0.5, 0, 0.3256], ["Te", "2b", 0, 0.5, 0.5]], "relaxed_in": "r²SCAN", "starting_structure": "a calculated one from the Alexandria database"}, "ground_state": {"method": "r²SCAN", "program": "dft", "energy_above_hull_meV_per_atom": 44, "magnetic_order": "none"}, "notes_on_the_results": {"notes": ["The parameters are for atoms at rest. Velocities are for the γ ray of 77.3 keV. The splitting has the sign of eQVzz, for the ground level's tabulated quadrupole moment Q of +547 mb (Stone, IAEA, INDC(NDS)-0833, 2021).", "At Au the isomer shift comes out as +1.45 mm/s.", "At Au, a coarser mesh of k-points changes the quadrupole splitting by 0.02 mm/s.", "By Löwdin's projections in the DFT code, Au's d orbitals hold 9.73 electrons, and dxy + dx²−y² − (dxz + dyz)/2 − dz² is −0.02, with z along the axis of Vzz. These counts move charge from anions to cations, so they compare only between sites with like neighbours, and to about 0.03 electron. A positive imbalance makes Vzz more positive, but uneven p orbitals, which aren't counted, often outweigh it.", "The isomer shift is against a source in Pt, from the density at the nucleus by a straight line that is fitted to the measured shifts of 12 sites. It misses those by nearly a fifth of their range, so the shift isn't given as a value.", "The remaining notes are on the crystal's structure and ground state.", "Another structure of this formula, one from Alexandria in space group C2/m, lies 38 meV per atom below the crystal."]}, "run_times": {"this_property": ["r²SCAN single point with electric field gradients (11 atoms, 1,125 k-points): 85 s on 4 vCPUs (Intel Xeon).", "r²SCAN single point with electric field gradients on a coarser k-mesh as a check (11 atoms, 480 k-points): 44 s on 4 vCPUs (Intel Xeon).", "r²SCAN single point (11 atoms, 480 k-points): 86 s on 4 vCPUs (Intel Xeon).", "Together these used 14 vCPU-minutes."]}}